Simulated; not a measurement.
{"formula": "AgAm5S8", "space_group": "I-4", "property": "band gap", "method": {"name": "HSE06, without phonons or spin–orbit coupling", "program": "our DFT code", "known_error": "We have no test on such magnets, and in our tests on four magnetic dioxides of actinides HSE06 missed the measured gap by 0.3 eV on average."}, "notes": ["The least direct gap is taken within one spin.", "With americium this gap may depend on the code: in our one test, of its diiodide, VASP's was 0.4 eV narrower than our DFT code's.", "HSE06's band edges were sought on its k-mesh, at points where the ground state's bands lie at or near their edges, and where its own levels pointed to a narrower gap. So a place that symmetry doesn't fix is usually taken from those bands, and is only rough.", "HSE06 with spin–orbit coupling isn't set up here for magnets.", "Spin–orbit coupling, which is left out, splits a partly filled f shell, and may change this gap markedly.", "Coordinates of k are in the reciprocal axes of the conventional cell.", "The remaining notes are on the crystal's structure and ground state.", "Nearly all the compounds of Am from which the hull is built are copies of like elements' compounds, so a missing competing phase is likelier than usual.", "A partly filled 5f shell has several states in r²SCAN, and a calculation can end in one that is up to 0.1 eV per atom above the lowest, with another gap and another ranking of the magnetic orders. In our tests against measurement, r²SCAN bound trivalent americium too weakly, by about 0.8 eV for each Am atom, and tetravalent by 0.4. So it can make americium divalent where it really isn't.", "The ground state's moments on americium are the spins alone, without the orbital moments that spin–orbit coupling brings. In trivalent americium, the usual kind, the orbital moment cancels the spin, so americium may really have no moment.", "r²SCAN puts the filled 5f levels of americium too high and the empty ones too low, which can close a gap, and then makes its magnetic order unreliable.", "r²SCAN can give a metal moments that are too large, or that the real one lacks, and can choose the wrong order."], "caution": "Some of these results are doubtful; see the notes after them.", "values": {"band_gap_eV": 1.17, "gap_type": "indirect", "valence_top_at": "near k = (0.5, 0.5, 0.22)", "conduction_bottom_at": "Γ", "least_direct_gap_eV": 1.23, "least_direct_gap_at": "Γ", "band_gap_with_spin_orbit_eV": null}, "structure": {"cell": {"a": 8.393, "c": 8.557}, "sites": [["Ag", "2a", 0, 0, 0], ["Am", "2c", 0, 0.5, 0.25], ["Am", "8g", 0.1289, 0.2491, 0.6319], ["S", "8g", 0.0663, 0.3199, 0.9509], ["S", "8g", 0.0781, 0.1836, 0.3166]], "relaxed_in": "r²SCAN", "starting_structure": "a guess, made by putting other elements into another crystal's structure, with its cell estimated from like compounds, by learned potentials and a fit to DFT's volumes"}, "ground_state": {"method": "r²SCAN", "program": "our DFT code", "energy_above_hull_meV_per_atom": 28, "band_gap_eV": 0.0, "band_gap_with_spin_orbit_eV": 0.0, "magnetic_order": "ferromagnetic"}, "notes_on_the_results": {"notes": ["Both edges belong to the majority spin.", "HSE06's state is the lower of two that were found with the d or f orbitals filled differently, by 40 meV per atom.", "The structure was relaxed as a metal's, since r²SCAN leaves it no gap."]}, "run_times": {"this_property": ["Our DFT code, HSE06 single point with band energies (14 atoms, 4×4×4 k-mesh, bands at 8 k-points, spin-polarised): 28 min on 16 vCPUs (Intel Xeon).", "Our DFT code, HSE06 single point with band energies (14 atoms, 4×4×4 k-mesh, bands at 8 k-points, spin-polarised): 7.7 min on 32 vCPUs (Intel Xeon).", "Our DFT code, PBEsol+U single point, 6 runs (14 atoms, 2×2×2 k-mesh, spin-polarised): 20 s to 2.4 min each on 4 vCPUs (Intel Xeon), summing to 6.6 min.", "Our DFT code, PBEsol+U search for the lowest filling of the orbitals (14 atoms, 2×2×2 k-mesh, spin-polarised, light settings): 7.9 min on 4 vCPUs (Intel Xeon).", "Together these used 12 vCPU-hours."]}}